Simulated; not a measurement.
{"formula": "MoMnPd4", "space_group": "P4/mmm", "property": "electric field gradients and quadrupole couplings", "method": {"name": "r²SCAN", "program": "our DFT code", "known_error": "In our tests on 74 crystals, none a known magnet or with a U, 83 quadrupole couplings lay typically 10% from the measured ones, but small ones can be far off, and in four salts with nearly degenerate d orbitals Fe's Mössbauer splittings were mostly 1.6 to 3 times too large."}, "notes": ["The gradients are for atoms at rest. Vzz is the tensor's principal value of largest size. A coupling is the size of eQVzz/h, for the isotope's tabulated quadrupole moment Q (Stone, IAEA, INDC(NDS)-0833, 2021). A site's number counts its element's sites in the structure's order.", "The gradients are those of the magnetic state, whose order, uneven filling of the orbitals or slight distortion can give a site a gradient or an asymmetry that the structure's symmetry forbids. Where it makes a site's atoms differ, the largest is given. An NQR line leaves out the hyperfine field of that order, which would split it.", "The remaining notes are on the crystal's structure and ground state.", "r²SCAN can give a metal moments that are too large, or that the real one lacks, and can choose the wrong order."], "caution": "Some of these results are doubtful; see the notes after them.", "structure": {"cell": {"a": 2.772, "c": 11.565}, "sites": [["Mo", "1a", 0, 0, 0], ["Mn", "1d", 0.5, 0.5, 0.5], ["Pd", "2g", 0, 0, 0.3425], ["Pd", "2h", 0.5, 0.5, 0.1655]], "relaxed_in": "r²SCAN", "starting_structure": "a calculated one from the Alexandria database"}, "values": {"sites": {"Mo": {"Vzz_1e21_V_per_m2": 1.28, "asymmetry": 0.0, "isotope": "95Mo", "quadrupole_coupling_size_MHz": 0.683, "highest_NQR_line_MHz": 0.205}, "Mn": {"Vzz_1e21_V_per_m2": -2.36, "asymmetry": 0.0, "Vzz_axis": "along c", "isotope": "55Mn", "quadrupole_coupling_size_MHz": 18.8, "highest_NQR_line_MHz": 5.64}, "Pd1": {"Vzz_1e21_V_per_m2": 5.33, "asymmetry": 0.0, "isotope": "105Pd", "quadrupole_coupling_size_MHz": 85.1, "highest_NQR_line_MHz": 25.5}, "Pd2": {"Vzz_1e21_V_per_m2": -0.1, "asymmetry": 0.0, "isotope": "105Pd", "quadrupole_coupling_size_MHz": 1.54, "highest_NQR_line_MHz": 0.463}}}, "ground_state": {"method": "r²SCAN", "program": "our DFT code", "energy_above_hull_meV_per_atom": 16, "magnetic_order": "antiferromagnetic"}, "notes_on_the_results": {"notes": ["By Löwdin's projections, Mn's d orbitals hold 5.46 electrons, and dxy + dx²−y² − (dxz + dyz)/2 − dz² is −0.03, with z along the axis of Vzz. These counts move charge from anions to cations, so they compare only between sites with like neighbours, and to about 0.03 electron. A positive imbalance makes Vzz more positive, but uneven p orbitals, which aren't counted, often outweigh it.", "The gradient at Pd1 and Pd2 is what is left of large parts that cancel. In our repeats of gradients over 0.3 × 10²¹ V/m² that passed our other checks, our DFT code's and VASP's sizes differed by over a quarter at 3 of 36 sites of Pd and 12 of 55 of Pt.", "At Mo, Pd1 and Pd2, a coarser mesh of k-points may change the gradient by up to a quarter, or by 0.04 × 10²¹ V/m² where it is small."]}, "run_times": {"this_property": ["Our DFT code, r²SCAN single point with electric field gradients, 2 runs (12 atoms, spin-polarised): 19 s (675 k-points) and 26 s (1,024 k-points) on 16 vCPUs (AMD EPYC).", "Our DFT code, r²SCAN single point (12 atoms, 675 k-points, spin-polarised): 25 s on 16 vCPUs (AMD EPYC).", "Together these used 19 vCPU-minutes."]}}